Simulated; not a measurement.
{"formula": "Hg2TaV2S6", "space_group": "P-1", "property": "magnetic ground state among collinear orders", "method": {"name": "r²SCAN+rVV10", "program": "dft", "known_error": "On metals of V to Ni other than oxides and halides in our tests, it told rightly whether a magnet has a net moment or is an antiferromagnet in 82 of 96, made strong magnets' net moments 14% too large on average, and gave moments to 13 of 22 that have no magnetic order. Its competing phases and elements may have used any of our builds. Put on one zero, their energies agreed within 0.13 meV per atom in nine of ten, but about one magnetic run in fifty ended in another state."}, "notes": ["The moments are spins alone, and a site's is that within a sphere whose radius is about 0.4 of its atom's shortest bond.", "A label such as S1 counts that element's sites, in the structure's order.", "The values with spin–orbit coupling rest on a further run, with no atom moved and the spins started along c. All the others leave it out.", "The polarisation is averaged over about 0.1 eV.", "Moments that are too large can reverse the polarisation's sign, as they do in iron.", "In our tests, without rVV10, r²SCAN made most magnetic metals' net moments too large, a few by over half. A weak moment can be several times too large, and even a large one may not be real.", "Without a U, r²SCAN+rVV10 can turn an insulating sulfide or selenide with moments into a metal, as r²SCAN did GaV₄S₈ in our tests, though most such metals had no gap in HSE06 either."], "caution": "Some of these results are doubtful; see the notes after them.", "structure": {"cell": {"a": 5.753, "b": 5.816, "c": 8.891, "alpha": 101.33, "beta": 93.23, "gamma": 119.25}, "sites": [["Hg", "2i", 0.2533, 0.0053, 0.5038], ["Ta", "1a", 0, 0, 0], ["V", "2i", 0.3514, 0.6559, 0.0006], ["S", "2i", 0.0511, 0.7311, 0.1606], ["S", "2i", 0.2899, 0.9239, 0.8357], ["S", "2i", 0.3899, 0.4154, 0.176]], "relaxed_in": "r²SCAN+rVV10", "starting_structure": "a calculated one from the Alexandria database"}, "values": {"magnetic_order": "ferromagnetic", "kind_of_order_is_decided_in_this_method": false, "net_moment_μB_per_formula_unit": 3.49, "magnetisation_T": 0.16, "site_moments_μB": {"Ta": 0.13, "V": 1.47, "S1": -0.04, "S3": -0.07, "S2": -0.04}, "spin_polarisation_at_fermi_level_percent": 82, "with_spin_orbit": {"sizes_of_spin_moments_μB": {"V": 1.45}, "net_spin_moment_μB_per_formula_unit": 3.4}, "without_it_on_the_same_k_points": {"sizes_of_spin_moments_μB": {"V": 1.45}, "net_spin_moment_μB_per_formula_unit": 3.4}, "list_of_orders": [{"order": "parallel spins", "energy_meV_per_magnetic_atom": 0}, {"order": "spins opposed in none of the V–V pairs at 3.04 Å, none at 3.50 Å, none at 3.53 Å and all at 8.68 Å", "energy_meV_per_magnetic_atom": 2.8}, {"order": "spins opposed in none of the V–V pairs at 3.04 Å, all at 3.50 Å, all at 3.53 Å and all at 8.68 Å", "energy_meV_per_magnetic_atom": 9.9}, {"order": "spins opposed in none of the V–V pairs at 3.04 Å, all at 3.50 Å, none at 3.53 Å and all at 8.68 Å", "energy_meV_per_magnetic_atom": 25}, {"order": "spins opposed in all of the V–V pairs at 3.04 Å, all at 3.50 Å, none at 3.53 Å and all at 8.68 Å", "energy_meV_per_magnetic_atom": 99}]}, "ground_state": {"method": "r²SCAN+rVV10", "program": "dft", "energy_above_hull_meV_per_atom": 74}, "notes_on_the_results": {"notes": ["By their coarse meshes of k-points, the list's energies can be several meV off.", "The crystal's relaxation began in space group C2/m with 11 atoms in the primitive cell, and didn't keep that symmetry.", "The magnetic order is undecided, since the lowest states are too close to rank with confidence. One of them has opposed spins and no net moment, and the values are for another.", "This is the lowest state found from 27 collinear starts. The list's distances and energies, per V, are from rougher runs with fewer k-points, on one structure close to the final one. The list leaves out further states, from +28 up.", "Parallel spins gain 67 meV per V by a distortion that changes the crystal's symmetry, to which an opposed order led."]}}